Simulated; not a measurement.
{"formula": "Ca2In2S5", "space_group": "P-3m1", "property": "Seebeck coefficient against doping and temperature", "of": {"carriers": "electrons"}, "method": {"name": "Boltzmann equation at a constant relaxation time, on r²SCAN's bands with spin–orbit coupling and without rVV10", "program": "The DFT code and BoltzTraP2 26.3.1", "known_error": "In our only tests with gaps over 1 eV in r²SCAN, on three oxides and TiCoSb, whose gaps reach 2.2 eV, it fell short of all 14 measured coefficients, typically by a third. Our checks add no k-points between the lines that a note describes, so a value can occasionally be off by several times what they show, above all where many bands cross near an edge, as in a supercell."}, "notes": ["Each mass is that of one parabolic band with as many electrons and the same conductivity or Seebeck coefficient.", "The values without an axis are for grains of all orientations side by side.", "While one sign of carrier conducts, the coefficient depends on how the relaxation time changes with energy, and not on its length. The second set of values has scattering in proportion to the density of states, which in doped crystals missed measurements by more, nearly always falling short, and sometimes had the wrong sign.", "The highest power factor is sought among the dopings of 10¹⁷ to 10²¹ per cm³ that give the coefficient the carriers' own sign, and leave the Fermi level within 0.5 eV of the gap.", "Doping only moves the Fermi level in the static crystal's bands, which is crude at 10²¹ per cm³. Phonon drag and polarons are left out, and whether the crystal can be so doped or so heated isn't calculated.", "The remaining notes are on the crystal's structure and ground state.", "The gap in r²SCAN+rVV10 is typically 20 to 30% too narrow, by our tests."], "caution": "Some of these results are doubtful; see the notes after them.", "structure": {"cell": {"a": 4.014, "c": 16.074}, "sites": [["Ca", "2d", "1/3", "2/3", 0.1024], ["In", "2d", "1/3", "2/3", 0.6567], ["S", "1a", 0, 0, 0], ["S", "2d", "1/3", "2/3", 0.4081], ["S", "2d", "1/3", "2/3", 0.8041]], "relaxed_in": "r²SCAN+rVV10", "starting_structure": "a calculated one, made by putting other elements into a structure from the Materials Project or the Crystallography Open Database and relaxing it with the learned potential PET-OMat"}, "values": {"net_doping_per_cm3": [1e+18, 1e+19, 1e+20, 1e+21], "seebeck_coefficient_microvolt_per_K": {"300 K": [-317, -141, -38, null], "600 K": [-412, -222, -73, null], "900 K": [-465, -272, -102, null]}, "seebeck_coefficient_with_scattering_by_density_of_states_microvolt_per_K": {"300 K": [-264, -93, -29, null], "600 K": [-353, -166, -51, null], "900 K": [-409, -218, -72, null]}, "seebeck_coefficient_by_axis_microvolt_per_K": {"a": {"300 K": [-321, -145, -42, null], "600 K": [-420, -230, -78, null], "900 K": [-473, -280, -108, null]}, "c": {"300 K": [-303, -122, 8, null], "600 K": [-373, -178, -4, null], "900 K": [-409, -212, -23, null]}}, "conductivity_over_relaxation_time_1e18_per_ohm_m_s": {"300 K": [0.11, 1.0, 7.8, null], "600 K": [0.098, 0.95, 7.6, null], "900 K": [0.089, 0.86, 7.2, null]}, "conductivity_over_relaxation_time_by_axis_1e18_per_ohm_m_s": {"a": {"300 K": [0.13, 1.3, 11, null], "600 K": [0.12, 1.2, 11, null], "900 K": [0.12, 1.1, 10, null]}, "c": {"300 K": [0.066, 0.58, 1.7, null], "600 K": [0.048, 0.43, 1.6, null], "900 K": [0.035, 0.32, 1.4, null]}}, "undoped_seebeck_coefficient_microvolt_per_K": {"600 K": -670, "900 K": -446}, "undoped_seebeck_coefficient_with_scattering_by_density_of_states_microvolt_per_K": {"600 K": -933, "900 K": -632}, "undoped_seebeck_coefficient_by_axis_microvolt_per_K": {"a": {"600 K": -620, "900 K": -421}, "c": {"600 K": -981, "900 K": -650}}, "undoped_conductivity_over_relaxation_time_1e18_per_ohm_m_s": {"600 K": 9.6e-05, "900 K": 0.006}, "undoped_conductivity_over_relaxation_time_by_axis_1e18_per_ohm_m_s": {"a": {"600 K": 0.00012, "900 K": 0.008}, "c": {"600 K": 4e-05, "900 K": 0.002}}, "undoped_carriers_of_each_sign_per_cm3": {"600 K": 830000000000000.0, "900 K": 5.6e+16}, "fermi_level_above_the_conduction_band_bottom_eV": {"300 K": [-0.03, 0.05, 0.25, null], "600 K": [-0.12, 0.01, 0.24, null], "900 K": [-0.23, -0.04, 0.23, null]}, "conductivity_mass_in_electron_masses": {"300 K": [0.26, 0.27, 0.36, null], "600 K": [0.29, 0.3, 0.37, null], "900 K": [0.32, 0.33, 0.39, null]}, "seebeck_mass_in_electron_masses": {"300 K": [0.25, 0.26, 0.28, null], "600 K": [0.27, 0.27, 0.27, null], "900 K": [0.27, 0.27, 0.26, null]}, "highest_power_factor_over_relaxation_time_1e10_W_per_m_K2_s": {"300 K": 2.1, "600 K": 5.5, "900 K": 8.7}, "doping_at_that_power_factor_per_cm3": {"300 K": 1e+19, "600 K": 3e+19, "900 K": 4e+19}, "seebeck_coefficient_at_that_power_factor_microvolt_per_K": {"300 K": -131, "600 K": -145, "900 K": -156}, "gap_of_these_bands_eV": 1.11}, "ground_state": {"method": "r²SCAN+rVV10", "program": "dft", "energy_above_hull_meV_per_atom": 40, "magnetic_order": "none"}, "notes_on_the_results": {"notes": ["The bands have a gap of 1.11 eV, against a gap of 1.14 eV without spin–orbit coupling.", "The sums count the calculated bands' states within 1.2 eV of the band edges, with BoltzTraP2's limit on the Fermi function's argument (fd._FD_XMAX) set to 60. For the second set, our script finds the mean squared velocity at each energy in bins of 0.005 meV, on up to eight randomly shifted k-meshes.", "BoltzTraP2 interpolated the bands from 415 k-points that symmetry leaves distinct, and misses further points near the edges by about 1 meV. The crystal's lattice planes lie up to 16.1 Å apart, so each k-point near a band edge was put on a line of 16 across the zone, at right angles to those planes. As a check, the sums were repeated with lines of half as many, and with a Fourier series that is smoother from one line to the next, each time with other random shifts. That changes the given tables of Seebeck coefficients and conductivities by 1% or less, with a coefficient's size taken as at least 86 μV/K and at most 500.", "The undoped values hang on the gap, and the coefficient above all on the assumption that electrons and holes have the same relaxation time. At 600 and 900 K they hold only for a perfect crystal, since a real one's defects can outnumber so few carriers. At 300 K so few carriers cross the gap that they aren't given.", "A null Seebeck coefficient at one doping is where the Fermi level would lie over 0.5 eV beyond the gap, which wasn't calculated."]}, "run_times": {"this_property": ["r²SCAN single point, 2 runs (9 atoms): 8 s (72 k-points) and 8 s (225 k-points) on 4 vCPUs (AMD EPYC).", "r²SCAN single point with band energies, 2 runs (9 atoms, 72 k-points): 7 s (bands at 4 k-points) and 17 s (bands at 59 k-points) on 4 vCPUs (AMD EPYC).", "r²SCAN+SOC single point with band energies, 3 runs (9 atoms, 72 k-points): from 9 s (bands at 21 k-points) to 13 s (bands at 32 k-points) on 16 vCPUs (Intel Xeon), summing to 33 s.", "r²SCAN+SOC single point with band energies, 2 runs (9 atoms, 72 k-points): 2.0 min (bands at 181 k-points) and 2.0 min (bands at 180 k-points) on 4 vCPUs (Intel Xeon).", "BoltzTraP2, band interpolation and Boltzmann transport, 3 runs (9 atoms, 9 bands): from 14 s (215 irreducible k-points) to 25 s (415 irreducible k-points) on 4 vCPUs (AMD EPYC), summing to 64 s.", "Together these used 32 vCPU-minutes."]}}